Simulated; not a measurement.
{"material": "amorphous SiO₂/largely crystalline HfO₂ with an oxide layer of 75% Li and 25% Pr", "family": "dipole layers between amorphous silica and largely crystalline hafnia", "design": {"dopant": "Pr", "codopant": "Li", "share": 75}, "added_cations_1e14_per_cm2": {"Li": 5.44, "Pr": 1.81}, "method": "Learned potentials made this structure. NEP89 quenched the two films, and PET-MAD relaxed them, and then, with every mass set to 25 u, melted the middle of the stack at 5000 K, held it at 3200 K for 4.5 ps, cooled it to 1400 K in 9 ps and then to 100 K, and relaxed it. r²SCAN in our DFT code at 500 eV (PAW, Γ point, dipole correction) then relaxed it for up to 12 steps, towards 0.12 eV/Å. Atoms tagged 0 stayed where the potentials put them, and those tagged 2 moved as one body. The undoped stacks' and crystalline oxides' values were calculated beforehand in our DFT code, with the same PAW files. A threshold shift is the vacuum step of a blank, which is the same stack with a layer of HfO₂, less this stack's. The learned potential is poor for open 4f shells, so it melted La in place of Pr, and only the DFT relaxation tells the two apart. There Pr is trivalent, with its 4f electrons held in the core, so their levels are left out of the gap.", "check_against_measurements": "This method missed its check: for six elements, differences between mean shifts were 0.32 V off, where 0.25 was allowed and predicting no change gives 0.44. That supports a large change's direction, and not its size. The other quantities are unchecked. No measured shift was compared for Li. No measured shift was compared for Pr.", "limits": "There is no silicon channel, gate metal or fixed charge, and the layer was put at the interface by hand. The potentials have no explicit long-range electrostatics. PET-MAD's energies favour large dipoles more than r²SCAN's do, so it probably exaggerates differences between layers. The slab's free faces can set its gap. The melt's height is fixed by an assumed volume for each oxide, which the added thickness mostly repeats.", "note": "This is one small glass. Its step scatters from glass to glass by 0.6 to 1.2 V, depending on the layer, so only the mean of many is a prediction. A state's shares are as our DFT code divides it among the atoms, and another division would give other shares.", "caution": "Some of these results are doubtful; see the notes after them.", "zero_of_the_shifts": "The blank only adds HfO₂ to HfO₂, which should shift nothing, yet its vacuum step lies 0.26 ± 0.05 V from that of the stack with no layer, for an unknown cause. So the zero of these shifts is unsure by about that much, and those from the blank were mostly more negative than the measured ones.", "threshold_shift_of_all_cells_V": {"mean": -0.906, "standard_error": 0.068, "cells": 128, "mean_from_the_stack_with_no_layer": -0.641}, "r2SCAN": {"vacuum_step_hafnia_less_silica_eV": -0.63, "slab_gap_eV": 4.28, "highest_filled_state_shares": {"O": 0.91, "Si": 0.0, "Hf": 0.04, "Li": 0.05, "Pr": 0.0}, "lowest_empty_state_shares": {"O": 0.4, "Si": 0.0, "Hf": 0.6, "Li": 0.0, "Pr": 0.0}, "threshold_shift_V": -0.785, "largest_force_left_eV_per_angstrom": 0.097, "dopants": {"Li": {"effective_coordination_number": 3.25, "oxygen_bond_angstrom": 1.959, "share_of_its_oxygens_on_Si": 0.5, "share_of_its_oxygens_on_Hf": 0.69}, "Pr": {"effective_coordination_number": 5.75, "oxygen_bond_angstrom": 2.437, "share_of_its_oxygens_on_Si": 0.36, "share_of_its_oxygens_on_Hf": 0.73}}, "Si_O_Si_bridges": 43, "oxygens_on_one_Si": 10, "O_O_bonds": 0}, "structure_from_the_learned_potentials": {"cell_angstrom": [10.5, 10.5, 28.0], "elements": "O O O O O Si Si O Si Si Si O Si Si O O O Si O Si Si O O Si Si Si O O O O O Si O O O O O O O O Si O O O Si O O O O O O O O Si O O O Si Si O Si Si Si O Si O Si O O O O O Hf O O O Hf O Hf O O O O O O O Hf O O O Hf Hf O O O O Hf O O O O O O Hf Hf O Hf O Hf O O Hf O O Hf Hf O O Hf O Hf O Hf O Hf O Hf O O Hf O Hf O O Hf O O O O O O O Hf Hf O Li Li O Li Pr O O Li Pr Li Li O O", "tags": "10101100000011110010110100110001001100111010000101011100101101001011011021122222121211221221222121211111111222211122211221121112221212122121121111111111111111", "positions_angstrom": [[9.527, 7.626, 10.66], [6.463, 9.793, 5.296], [8.276, 6.035, 12.506], [7.145, 3.904, 5.677], [8.469, 0.678, 12.888], [9.318, 0.853, 9.05], [5.062, 9.721, 6.134], [4.737, 3.018, 6.22], [2.286, 0.317, 6.214], [1.471, 7.931, 7.483], [6.609, 5.971, 8.57], [3.157, 4.156, 7.95], [3.778, 5.559, 11.072], [9.439, 6.111, 11.366], [1.11, 8.156, 9.034], [3.321, 5.532, 12.594], [5.326, 6.929, 8.195], [5.747, 4.28, 6.412], [1.944, 8.137, 13.732], [3.699, 2.698, 7.41], [0.216, 8.684, 10.251], [4.615, 4.183, 10.569], [3.79, 0.089, 5.578], [7.099, 1.152, 13.667], [8.681, 3.822, 6.245], [6.807, 9.943, 8.564], [9.944, 10.15, 9.978], [4.514, 7.002, 10.788], [4.597, 8.189, 6.025], [6.177, 4.528, 7.963], [0.676, 4.201, 8.589], [4.101, 2.644, 10.167], [8.748, 3.639, 7.865], [8.982, 10.395, 5.357], [0.336, 5.94, 12.106], [6.858, 6.313, 10.117], [1.889, 9.407, 6.926], [8.011, 6.479, 7.849], [9.7, 2.256, 9.822], [7.683, 0.707, 9.097], [2.145, 4.241, 9.211], [4.516, 2.015, 8.629], [6.784, 2.675, 13.891], [9.978, 0.842, 7.573], [9.97, 1.032, 5.958], [5.452, 10.163, 7.674], [8.366, 7.775, 5.534], [2.46, 2.877, 10.073], [2.732, 6.909, 7.231], [1.29, 9.0, 11.38], [0.962, 0.732, 5.35], [3.189, 10.267, 12.76], [4.454, 1.601, 11.333], [1.76, 9.476, 12.866], [9.45, 2.54, 5.598], [2.49, 1.681, 7.088], [6.533, 7.925, 12.19], [7.912, 9.303, 5.875], [6.011, 7.602, 10.693], [6.385, 8.974, 9.839], [9.066, 6.73, 6.589], [7.355, 7.076, 13.39], [4.341, 6.862, 6.885], [4.889, 5.607, 5.98], [4.26, 0.991, 12.858], [9.337, 5.275, 5.907], [9.707, 3.788, 9.168], [3.879, 2.006, 14.026], [0.046, 7.358, 6.919], [2.464, 5.554, 10.075], [9.254, 4.889, 10.262], [7.828, 9.237, 7.509], [9.66, 9.418, 21.164], [2.019, 3.106, 17.525], [4.521, 4.538, 16.793], [0.273, 0.669, 20.884], [6.991, 7.668, 22.254], [5.84, 2.418, 22.694], [4.401, 2.417, 21.174], [3.032, 9.41, 22.636], [1.83, 8.338, 17.468], [0.588, 5.919, 22.7], [0.639, 6.444, 15.433], [5.841, 5.922, 22.694], [6.359, 6.379, 14.456], [9.518, 2.422, 18.995], [6.992, 4.169, 22.26], [3.031, 5.913, 22.648], [4.061, 9.415, 19.023], [0.273, 4.167, 20.887], [9.657, 2.419, 21.166], [3.378, 7.55, 18.451], [2.995, 0.667, 20.689], [5.52, 4.167, 20.878], [3.032, 2.409, 22.653], [0.039, 1.999, 15.314], [9.659, 5.919, 21.163], [4.205, 2.436, 19.041], [0.588, 2.416, 22.704], [7.025, 2.359, 18.164], [4.48, 0.624, 16.798], [0.069, 9.347, 15.571], [6.965, 9.562, 18.245], [1.6, 5.912, 13.579], [0.302, 5.954, 17.332], [4.556, 7.469, 16.837], [0.206, 9.466, 17.559], [5.522, 7.665, 20.868], [4.403, 5.915, 21.173], [2.998, 7.655, 20.688], [8.279, 2.422, 22.632], [8.03, 7.669, 18.5], [1.416, 0.589, 17.954], [4.364, 5.916, 19.134], [1.74, 7.664, 22.273], [1.738, 4.164, 22.28], [8.248, 4.168, 20.675], [7.253, 4.346, 16.462], [6.065, 5.974, 16.474], [8.248, 0.673, 20.675], [6.989, 0.669, 22.257], [9.455, 5.838, 19.0], [3.376, 0.716, 18.421], [8.279, 9.419, 22.624], [3.387, 4.248, 18.439], [9.682, 7.654, 17.318], [8.015, 0.714, 18.611], [2.996, 4.156, 20.696], [0.589, 9.416, 22.701], [4.405, 9.415, 21.166], [9.37, 0.589, 17.076], [1.74, 0.665, 22.275], [9.863, 4.163, 17.016], [0.276, 7.669, 20.879], [8.104, 4.171, 18.329], [5.84, 9.418, 22.687], [8.28, 5.922, 22.626], [2.025, 5.828, 18.25], [8.25, 7.666, 20.672], [9.417, 9.437, 19.112], [6.956, 5.902, 18.456], [5.518, 0.669, 20.872], [0.251, 2.286, 17.327], [9.629, 0.351, 14.754], [7.49, 0.514, 15.171], [10.139, 3.852, 14.898], [1.604, 8.157, 15.51], [8.248, 8.28, 13.99], [10.071, 0.883, 11.802], [5.867, 9.325, 16.055], [1.264, 4.149, 14.161], [7.256, 7.618, 16.615], [9.5, 7.738, 15.294], [5.576, 2.644, 15.884], [2.108, 2.595, 14.313], [7.873, 9.35, 12.398], [0.573, 0.061, 13.263], [5.757, 0.298, 13.201]]}, "structure_after_r2SCAN": {"cell_angstrom": [10.5, 10.5, 28.0], "elements": "O O O O O Si Si O Si Si Si O Si Si O O O Si O Si Si O O Si Si Si O O O O O Si O O O O O O O O Si O O O Si O O O O O O O O Si O O O Si Si O Si Si Si O Si O Si O O O O O Hf O O O Hf O Hf O O O O O O O Hf O O O Hf Hf O O O O Hf O O O O O O Hf Hf O Hf O Hf O O Hf O O Hf Hf O O Hf O Hf O Hf O Hf O Hf O O Hf O Hf O O Hf O O O O O O O Hf Hf O Li Li O Li Pr O O Li Pr Li Li O O", "tags": "10101100000011110010110100110001001100111010000101011100101101001011011021122222121211221221222121211111111222211122211221121112221212122121121111111111111111", "positions_angstrom": [[9.624, 7.648, 10.655], [6.463, 9.793, 5.296], [8.377, 6.122, 12.483], [7.145, 3.904, 5.677], [8.863, 0.677, 12.829], [9.328, 0.86, 9.055], [5.062, 9.721, 6.134], [4.737, 3.018, 6.22], [2.286, 0.317, 6.214], [1.471, 7.931, 7.483], [6.609, 5.971, 8.57], [3.157, 4.156, 7.95], [3.867, 5.579, 10.983], [9.536, 6.135, 11.348], [1.162, 8.152, 9.035], [3.585, 5.536, 12.537], [5.326, 6.929, 8.195], [5.747, 4.28, 6.412], [2.237, 8.108, 13.566], [3.699, 2.698, 7.41], [0.289, 8.717, 10.247], [4.7, 4.227, 10.449], [3.79, 0.089, 5.578], [7.482, 1.201, 13.54], [8.681, 3.822, 6.245], [6.807, 9.943, 8.564], [9.999, 10.16, 9.941], [4.498, 7.06, 10.66], [4.597, 8.189, 6.025], [6.177, 4.528, 7.963], [0.676, 4.201, 8.589], [4.178, 2.679, 10.146], [8.748, 3.639, 7.865], [8.982, 10.395, 5.357], [0.434, 5.933, 12.066], [6.863, 6.318, 10.112], [1.889, 9.407, 6.926], [8.011, 6.479, 7.849], [9.714, 2.266, 9.81], [7.694, 0.707, 9.089], [2.151, 4.229, 9.221], [4.516, 2.015, 8.629], [7.126, 2.714, 13.721], [9.978, 0.842, 7.573], [9.97, 1.032, 5.958], [5.452, 10.163, 7.674], [8.366, 7.775, 5.534], [2.524, 2.889, 10.104], [2.732, 6.909, 7.231], [1.383, 9.129, 11.328], [0.962, 0.732, 5.35], [3.574, 10.172, 12.556], [4.661, 1.671, 11.285], [2.093, 9.482, 12.764], [9.45, 2.54, 5.598], [2.49, 1.681, 7.088], [6.483, 7.877, 12.176], [7.912, 9.303, 5.875], [6.008, 7.61, 10.66], [6.412, 8.986, 9.841], [9.066, 6.73, 6.589], [7.376, 7.084, 13.348], [4.341, 6.862, 6.885], [4.889, 5.607, 5.98], [4.614, 0.924, 12.753], [9.337, 5.275, 5.907], [9.707, 3.796, 9.17], [4.257, 1.82, 14.013], [0.046, 7.358, 6.919], [2.488, 5.543, 10.077], [9.279, 4.916, 10.253], [7.828, 9.237, 7.509], [10.158, 9.374, 21.035], [2.616, 2.774, 17.593], [4.944, 4.421, 16.69], [0.77, 0.624, 20.755], [7.489, 7.624, 22.126], [6.338, 2.374, 22.565], [4.898, 2.372, 21.046], [3.53, 9.366, 22.508], [2.078, 8.018, 17.31], [1.085, 5.875, 22.571], [1.011, 6.25, 15.298], [6.338, 5.878, 22.565], [6.498, 6.297, 14.436], [10.007, 2.329, 18.886], [7.49, 4.125, 22.131], [3.528, 5.869, 22.519], [4.408, 9.37, 18.87], [0.771, 4.122, 20.758], [10.155, 2.374, 21.038], [3.761, 7.493, 18.326], [3.492, 0.623, 20.56], [6.018, 4.122, 20.749], [3.529, 2.365, 22.524], [0.543, 1.981, 15.267], [10.156, 5.874, 21.034], [4.782, 2.387, 18.951], [1.086, 2.372, 22.575], [7.531, 2.318, 18.021], [4.994, 0.594, 16.716], [0.267, 9.234, 15.38], [7.436, 9.515, 18.096], [1.818, 5.807, 13.438], [0.782, 5.982, 17.257], [4.948, 7.456, 16.739], [0.584, 9.366, 17.366], [6.019, 7.62, 20.74], [4.901, 5.87, 21.045], [3.495, 7.61, 20.559], [8.777, 2.378, 22.503], [8.45, 7.598, 18.411], [1.879, 0.375, 17.734], [4.836, 5.894, 18.983], [2.238, 7.62, 22.144], [2.236, 4.119, 22.151], [8.746, 4.124, 20.546], [7.721, 4.335, 16.36], [6.425, 5.898, 16.458], [8.745, 0.628, 20.546], [7.486, 0.625, 22.128], [9.939, 5.81, 18.89], [3.814, 0.744, 18.278], [8.777, 9.375, 22.496], [3.884, 4.162, 18.376], [10.022, 7.583, 17.169], [8.481, 0.668, 18.496], [3.493, 4.112, 20.567], [1.087, 9.372, 22.572], [4.902, 9.371, 21.037], [9.805, 0.554, 16.927], [2.238, 0.62, 22.146], [10.432, 4.1, 16.97], [0.774, 7.625, 20.75], [8.613, 4.126, 18.195], [6.338, 9.374, 22.558], [8.778, 5.878, 22.498], [2.481, 5.648, 18.172], [8.748, 7.622, 20.543], [9.894, 9.395, 18.976], [7.428, 5.82, 18.402], [6.016, 0.624, 20.744], [0.762, 2.182, 17.264], [10.021, 0.4, 14.678], [7.805, 0.605, 15.078], [10.628, 3.862, 14.925], [1.772, 8.005, 15.29], [8.105, 8.381, 13.989], [10.453, 0.798, 11.741], [6.329, 9.261, 15.943], [1.584, 3.99, 13.834], [7.667, 7.504, 16.52], [9.386, 7.751, 15.332], [6.048, 2.572, 15.798], [2.386, 2.392, 14.136], [7.616, 9.451, 12.399], [1.052, 0.164, 13.275], [6.188, 0.306, 12.952]]}, "notes_on_the_results": {"known_limit": "Where our DFT code holds a lanthanide's 4f shell in the core, it uses pslibrary's PAW files with an added f projector. That projector was set by agreement with VASP, so a repeat in VASP isn't wholly independent. "}, "run_times": ["melt and quench of 2 cells with the learned potential PET-MAD, 64 runs (158 atoms): 2,025 to 6,160 s each on 4 vCPUs (AMD EPYC, Intel Xeon).", "r²SCAN relaxation in our DFT code, 128 runs (158 atoms): 114 to 981 s each on 16 vCPUs (AMD EPYC, Intel Xeon).", "HSE06 single point in our DFT code, 4 runs (158 atoms): 711 to 928 s each on 16 vCPUs (Intel Xeon)."]}